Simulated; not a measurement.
{"formula": "La2PtCuSi4", "space_group": "Amm2", "property": "Bader charges", "method": {"name": "r²SCAN, with Bader's analysis of the density", "program": "our DFT code", "known_error": "In our tests on over 100 crystals, our DFT code's and VASP's mean charges of an element differed by 0.01 e in the median, and by about 0.3 e at most, in perchlorates, where our DFT code's match a calculation with all the electrons."}, "notes": ["Sites are numbered by element in the order of the structure's list, and are given only where an element's atoms differ by 0.05 e or more.", "A Bader charge is not an oxidation state: in a salt it's usually smaller, and in an alloy it also counts how the atoms share the space.", "Our own script averages the atoms' charges, and gives any maximum of the density on a bond between two like atoms of a non-metal or metalloid to those atoms.", "Electrons between the atoms, as in an electride, count as an atom's unless the density has a maximum there.", "The values leave out spin–orbit coupling."], "values": {"mean_charges_e": {"La": 1.52, "Pt": -1.93, "Cu": -0.49, "Si": -0.16}, "charges_of_unlike_sites_e": {"Si1": 0.28, "Si2": -0.49, "Si3": -0.79, "Si4": 0.38}, "mean_basin_volumes_Å3": {"La": 21.2, "Pt": 24.1, "Cu": 15.0, "Si": 18.1}}, "structure": {"cell": {"a": 4.189, "b": 4.329, "c": 16.976}, "sites": [["La", "2a", 0, 0, 0], ["La", "2b", 0.5, 0, 0.2108], ["Pt", "2a", 0, 0, 0.7908], ["Cu", "2b", 0.5, 0, 0.4321], ["Si", "2a", 0, 0, 0.3594], ["Si", "2a", 0, 0, 0.6466], ["Si", "2b", 0.5, 0, 0.5725], ["Si", "2b", 0.5, 0, 0.862]], "relaxed_in": "r²SCAN", "starting_structure": "a calculated one from the Open Quantum Materials Database"}, "ground_state": {"method": "r²SCAN", "program": "our DFT code", "energy_above_hull_meV_per_atom": 11, "magnetic_order": "none"}, "run_times": {"this_property": ["Our DFT code, r²SCAN single point with Bader charges (8 atoms, 540 k-points): 41 s on 4 vCPUs (AMD EPYC)."]}}